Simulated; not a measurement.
{"material": "Ti₃Pt on O-terminated diamond(111)", "family": "contacts to diamond", "design": {"semiconductor": "diamond", "face": "(111)", "contact": "Ti3Pt", "termination": "O"}, "name": "Ti₃Pt on O-terminated diamond(111)", "semiconductor": "diamond", "semiconductor_face": "(111)", "contact": "Ti3Pt", "contact_structure": "relaxed from COD 1523943", "contact_space_group": "Pm-3n", "spin": "none, so any magnetic order is left out", "terminating_element": "O", "segregated_element": null, "method": "Periodic cells of alternating semiconductor and contact, each with two interfaces and its own orientation of the contact, which takes the strain. The learned potential PET-MAD chose each cell's endings and arrangement. Our DFT code then relaxed all but the semiconductor's middle in r²SCAN (PAW, 480 eV). A barrier joins r²SCAN's Fermi level to the bulk's HSE06 band edges through the electrostatic potential in that middle, with spin–orbit coupling in the valence edge. It and the interface energy are means of the cell's two interfaces. The interface energy is against the bulk semiconductor and the strained contact, whose strain energy is the learned potential's, at the chemical potentials given, which are in the middle of any range that is left free, and against the pure element for any added atoms. That with no reservoir has each cell at the potentials that favour it least, of those that the two crystals allow. A relaxation has settled once its forces are under 0.12 eV/Å and the next step promises under 0.03 eV, or once they are under 0.35 eV/Å and two steps have gained under 0.03 eV.", "check_against_measurements": {"summary": "This method failed its comparison with measurements on such contacts. Against published hole barriers of 38 contacts on bare or terminated diamond, it was 0.62 eV off (root mean square), and 0.31 eV too high on average. The difference between two contacts or terminations was 0.66 eV off, which ties with the 0.67 eV of predicting none. Compounds and interface energies are unchecked. That comparison came before terminated faces were made to keep their order, and a rerun of most of those cases was no better. The calculated gap is 5.30 eV, against a measured 5.47 (as quoted by Baumann and Nemanich, Journal of Applied Physics 83, 2072, 1998). So these values are this method's, and aren't known to be a real contact's.", "properties": {}}, "notes": ["with one cell, the barrier is that of the arrangement found, and another search could give a different one", "the interface energy includes the added atoms' binding, against their own gas or crystal, so it can be negative", "every interface is clean and at 0 K; the search lets the outer 3 to 4 Å of each crystal mix, which for a reactive metal can take up most or all of the contact, as that may be only 11 Å thick", "the search is short and can miss the lowest arrangement, and the barriers have no image lowering or band bending", "the k-mesh is shifted to leave out the zone's centre, so states at a band's very edge aren't sampled; a negative barrier means that the Fermi level lies in the band, and its size is rough", "VASP supplied the band edges' small steps from the k-mesh to the true extrema, and the spin–orbit shift", "each face has one terminating atom for each of its outer atoms, and the search favoured arrangements that keep that layer on it under the contact"], "electron_barrier_eV": 3.31, "hole_barrier_eV": 1.99, "hse06_band_gap_eV": 5.3, "interface_energy_J_per_m2": -6.12, "interface_energy_with_no_reservoir_J_per_m2": -5.89, "values_are": "means over the cells", "cells_without_a_result": 0, "barrier_standard_error_eV": 0.52, "barrier_standard_error_is": "from the 0.52 eV by which such a contact's cells usually scatter", "chemical_potentials_against_the_elements_eV": {"C": 0.0, "Ti": -0.47, "Pt": -1.4}, "cells": [{"contact_face": "(111)", "contact_strains_percent": [6.3, 6.3], "area_angstrom2": 49.4, "formula": "C198O18Pt8Ti27", "electron_barrier_eV": 3.31, "hole_barrier_eV": 1.99, "interface_energy_J_per_m2": -6.12, "rough_electron_barriers_at_the_semiconductors_upper_and_lower_faces_from_the_field_in_its_middle_eV": [3.37, 3.25], "k_mesh": [4, 4, 1], "largest_force_eV_per_angstrom": 0.263, "relaxation_settled": true, "thickest_mixed_layer_angstrom": 0.0, "contact_atoms": 35, "contact_atoms_over_3.6_angstrom_from_the_semiconductors": 23, "structure_from_the_learned_potential": {"lattice_angstrom": [[7.553, 0.0, 0.0], [-3.777, 6.541, 0.0], [2.382, -1.709, 36.667]], "species": ["Ti", "Ti", "Ti", "Pt", "Pt", "Ti", "Ti", "Ti", "Ti", "Ti", "Ti", "O", "O", "O", "O", "O", "O", "O", "O", "O", "C", "C", "C", "C", "C", "C", "C", "C", "C", "C", "C", "C", "C", "C", "C", "C", "C", "C", "C", "C", "C", "C", "C", "C", "C", "C", "C", "C", "C", "C", "C", "C", "C", "C", "C", "C", "C", "C", "C", "C", "C", "C", "C", "C", "C", "C", "C", "C", "C", "C", "C", "C", "C", "C", "C", "C", "C", "C", "C", "C", "C", "C", "C", "C", "C", "C", "C", "C", "C", "C", "C", "C", "C", "C", "C", "C", "C", "C", "C", "C", "C", "C", "C", "C", "C", "C", "C", "C", "C", "C", "C", "C", "C", "C", "C", "C", "C", "C", "C", "C", "C", "C", "C", "C", "C", "C", "C", "C", "C", "C", "C", "C", "C", "C", "C", "C", "C", "C", "C", "C", "C", "C", "C", "C", "C", "C", "C", "C", "C", "C", "C", "C", "C", "C", "C", "C", "C", "C", "C", "C", "C", "C", "C", "C", "C", "C", "C", "C", "C", "C", "C", "C", "C", "C", "C", "C", "C", "C", "C", "C", "C", "C", "C", "C", "C", "C", "C", "C", "C", "C", "C", "C", "C", "C", "C", "C", "C", "C", "C", "C", "C", "C", "C", "C", "C", "C", "C", "C", "C", "C", "C", "C", "C", "C", "C", "C", "C", "C", "O", "O", "O", "O", "O", "O", "O", "O", "O", "Ti", "Ti", "Ti", "Ti", "Ti", "Ti", "Pt", "Pt", "Ti", "Ti", "Ti", "Pt", "Ti", "Ti", "Ti", "Pt", "Ti", "Ti", "Ti", "Pt", "Ti", "Ti", "Ti", "Pt"], "cartesian_positions_angstrom": [[4.425, 1.57, -15.642], [0.985, 3.041, -15.567], [-2.74, 5.617, -15.474], [2.136, 5.68, -14.98], [-1.455, 3.353, -14.967], [2.445, 1.453, -13.377], [3.856, 3.847, -13.328], [-0.028, 1.148, -13.303], [1.244, 4.007, -13.148], [-1.232, 5.205, -13.19], [5.096, 1.104, -13.116], [3.793, 2.198, -12.011], [1.229, 2.241, -11.993], [6.294, 2.121, -11.96], [-0.004, -0.014, -11.91], [2.506, 0.068, -11.916], [-2.483, 4.388, -11.927], [2.572, 4.379, -11.894], [1.232, 6.429, -11.85], [-0.066, 4.374, -11.873], [1.252, 2.197, -10.553], [3.779, 2.186, -10.554], [6.293, 2.156, -10.551], [-3.781, 6.543, -10.53], [2.516, 0.02, -10.52], [-2.509, 4.366, -10.531], [2.532, 4.364, -10.499], [1.251, 6.516, -10.478], [-0.018, 4.366, -10.484], [1.253, 0.738, -10.021], [5.038, 2.903, -10.042], [3.776, 0.733, -10.007], [2.519, 2.903, -10.023], [-0.01, 2.899, -10.02], [6.291, 0.716, -9.994], [3.785, 5.095, -9.999], [-1.267, 5.098, -9.991], [1.258, 5.079, -9.972], [1.257, 0.734, -8.472], [5.036, 2.905, -8.484], [3.771, 0.734, -8.464], [6.296, 0.722, -8.455], [-0.002, 2.903, -8.472], [2.518, 2.904, -8.469], [3.779, 5.09, -8.464], [-1.266, 5.095, -8.457], [1.259, 5.082, -8.448], [5.034, 1.455, -7.957], [3.78, 3.634, -7.964], [2.514, 1.456, -7.951], [0.001, 1.455, -7.952], [-0.002, 5.816, -7.95], [-1.261, 3.632, -7.96], [-2.522, 5.82, -7.95], [1.258, 3.63, -7.953], [2.519, 5.809, -7.941], [5.037, 1.46, -6.415], [0.002, 5.814, -6.412], [0.006, 1.453, -6.413], [2.519, 1.452, -6.409], [3.782, 3.633, -6.421], [-2.519, 5.822, -6.412], [2.516, 5.81, -6.408], [-1.266, 3.633, -6.417], [1.257, 3.634, -6.415], [5.035, 4.366, -5.902], [-0.006, 4.358, -5.904], [3.776, 2.182, -5.9], [6.3, 2.179, -5.904], [2.521, 4.353, -5.9], [1.262, 2.183, -5.901], [5.036, 0.004, -5.901], [2.519, -0.003, -5.897], [-0.004, 0.0, -5.9], [5.037, 4.359, -4.362], [0.0, 4.358, -4.365], [6.293, 2.183, -4.364], [3.774, 2.178, -4.361], [5.036, -0.0, -4.363], [1.26, 2.181, -4.364], [-0.001, -0.002, -4.363], [2.516, 4.361, -4.359], [2.518, 0.0, -4.359], [5.031, 2.905, -3.85], [3.778, 5.086, -3.851], [6.294, 0.728, -3.851], [-0.0, 2.906, -3.851], [-1.258, 5.087, -3.852], [1.258, 0.728, -3.85], [2.518, 2.906, -3.85], [1.256, 5.088, -3.85], [3.778, 0.725, -3.851], [5.036, 2.907, -2.313], [3.777, 5.088, -2.313], [6.294, 0.727, -2.313], [0.0, 2.907, -2.313], [-1.259, 5.088, -2.313], [1.259, 0.727, -2.313], [2.518, 2.907, -2.313], [1.259, 5.088, -2.313], [3.777, 0.727, -2.313], [-1.259, 3.634, -1.799], [-2.518, 5.814, -1.799], [0.0, 1.454, -1.799], [1.259, 3.634, -1.799], [0.0, 5.814, -1.799], [2.518, 1.454, -1.799], [3.777, 3.634, -1.799], [2.518, 5.814, -1.799], [5.036, 1.454, -1.799], [-1.259, 3.634, -0.257], [-2.518, 5.814, -0.257], [0.0, 1.454, -0.257], [1.259, 3.634, -0.257], [0.0, 5.814, -0.257], [2.518, 1.454, -0.257], [3.777, 3.634, -0.257], [2.518, 5.814, -0.257], [5.036, 1.454, -0.257], [0.0, 4.361, 0.257], [-1.259, 6.541, 0.257], [1.259, 2.18, 0.257], [2.518, 4.361, 0.257], [1.259, 6.541, 0.257], [3.777, 2.18, 0.257], [5.036, 4.361, 0.257], [0.0, 0.0, 0.257], [-1.259, 2.18, 0.257], [0.0, 4.361, 1.799], [-1.259, 6.541, 1.799], [1.259, 2.18, 1.799], [2.518, 4.361, 1.799], [1.259, 6.541, 1.799], [3.777, 2.18, 1.799], [5.036, 4.361, 1.799], [0.0, 0.0, 1.799], [-1.259, 2.18, 1.799], [1.259, 5.088, 2.313], [3.777, 0.727, 2.313], [2.518, 2.907, 2.313], [3.777, 5.088, 2.313], [6.294, 0.727, 2.313], [5.036, 2.907, 2.313], [-1.259, 5.088, 2.313], [1.259, 0.727, 2.313], [0.0, 2.907, 2.313], [1.259, 5.088, 3.85], [3.775, 0.728, 3.85], [2.518, 2.907, 3.851], [3.775, 5.089, 3.851], [6.296, 0.727, 3.851], [5.037, 2.909, 3.851], [-1.26, 5.092, 3.85], [1.258, 0.724, 3.85], [-0.002, 2.906, 3.851], [3.777, 3.634, 4.367], [-1.259, 3.638, 4.365], [5.036, 1.454, 4.365], [1.259, 3.633, 4.364], [0.001, 5.816, 4.367], [2.515, 1.453, 4.366], [0.001, 1.452, 4.368], [2.516, 5.815, 4.368], [-2.52, 5.814, 4.371], [-0.005, 5.814, 5.905], [2.52, 1.453, 5.904], [-1.259, 3.633, 5.902], [1.256, 3.633, 5.903], [5.033, 1.449, 5.906], [3.774, 3.635, 5.907], [0.0, 1.455, 5.907], [-2.52, 5.812, 5.909], [2.519, 5.815, 5.907], [-0.0, 4.361, 6.418], [1.261, 2.179, 6.419], [-1.261, 6.543, 6.42], [5.031, -0.005, 6.42], [2.513, 4.361, 6.424], [-2.519, 4.358, 6.421], [7.554, 0.001, 6.422], [3.777, 2.179, 6.421], [6.293, 2.18, 6.418], [2.524, -0.003, 7.96], [0.002, 4.366, 7.954], [1.254, 2.181, 7.958], [5.026, 0.002, 7.959], [0.002, 0.003, 7.962], [5.029, 4.363, 7.96], [6.291, 2.175, 7.954], [2.515, 4.355, 7.967], [3.775, 2.182, 7.962], [-1.26, 5.089, 8.471], [-0.003, 2.914, 8.463], [1.27, 0.722, 8.471], [3.774, 5.092, 8.476], [6.285, 0.722, 8.472], [5.034, 2.904, 8.47], [1.257, 5.091, 8.476], [2.51, 2.898, 8.483], [3.775, 0.732, 8.489], [-0.001, 2.913, 9.996], [6.288, 0.732, 10.004], [5.028, 2.904, 10.004], [-1.257, 5.092, 10.014], [1.267, 0.721, 10.017], [3.775, 5.087, 10.019], [1.254, 5.093, 10.018], [2.512, 2.903, 10.032], [3.782, 0.73, 10.04], [0.003, 1.454, 10.477], [-1.27, 3.634, 10.492], [3.77, 3.631, 10.516], [2.512, 5.82, 10.511], [1.257, 3.647, 10.536], [-2.511, 5.803, 10.541], [2.522, 1.444, 10.565], [0.001, 5.821, 10.555], [5.04, 1.462, 10.609], [0.028, 1.466, 11.86], [-1.277, 3.641, 11.872], [2.502, 5.814, 11.9], [3.732, 3.631, 11.906], [5.033, 1.478, 11.949], [2.51, 1.429, 11.976], [-0.004, 5.814, 11.958], [1.251, 3.675, 11.995], [-2.488, 5.757, 12.001], [7.479, 0.061, 13.102], [-0.151, 2.876, 13.141], [2.573, 2.872, 13.253], [4.978, 4.047, 13.273], [1.253, 5.356, 13.372], [-1.123, 6.515, 13.401], [5.709, 1.388, 14.55], [0.954, 1.552, 15.019], [3.446, 5.299, 15.456], [-0.993, 4.111, 15.5], [3.709, 2.18, 15.722], [0.693, 5.972, 16.123], [1.622, 3.27, 16.842], [6.535, 1.677, 16.952], [1.663, 0.048, 16.928], [4.52, 3.857, 17.615], [2.568, 5.86, 18.213], [-0.287, 4.42, 18.226], [3.652, 1.084, 18.317], [0.741, 1.636, 18.913], [-2.268, 5.602, 19.708], [2.616, 3.589, 19.728], [5.63, 2.365, 19.644], [0.758, 5.891, 20.139]]}, "structure_relaxed_in_r2scan": {"lattice_angstrom": [[7.553, 0.0, 0.0], [-3.777, 6.541, 0.0], [2.548, -1.707, 36.685]], "species": ["Ti", "Ti", "Ti", "Pt", "Pt", "Ti", "Ti", "Ti", "Ti", "Ti", "Ti", "O", "O", "O", "O", "O", "O", "O", "O", "O", "C", "C", "C", "C", "C", "C", "C", "C", "C", "C", "C", "C", "C", "C", "C", "C", "C", "C", "C", "C", "C", "C", "C", "C", "C", "C", "C", "C", "C", "C", "C", "C", "C", "C", "C", "C", "C", "C", "C", "C", "C", "C", "C", "C", "C", "C", "C", "C", "C", "C", "C", "C", "C", "C", "C", "C", "C", "C", "C", "C", "C", "C", "C", "C", "C", "C", "C", "C", "C", "C", "C", "C", "C", "C", "C", "C", "C", "C", "C", "C", "C", "C", "C", "C", "C", "C", "C", "C", "C", "C", "C", "C", "C", "C", "C", "C", "C", "C", "C", "C", "C", "C", "C", "C", "C", "C", "C", "C", "C", "C", "C", "C", "C", "C", "C", "C", "C", "C", "C", "C", "C", "C", "C", "C", "C", "C", "C", "C", "C", "C", "C", "C", "C", "C", "C", "C", "C", "C", "C", "C", "C", "C", "C", "C", "C", "C", "C", "C", "C", "C", "C", "C", "C", "C", "C", "C", "C", "C", "C", "C", "C", "C", "C", "C", "C", "C", "C", "C", "C", "C", "C", "C", "C", "C", "C", "C", "C", "C", "C", "C", "C", "C", "C", "C", "C", "C", "C", "C", "C", "C", "C", "C", "C", "C", "C", "C", "C", "C", "O", "O", "O", "O", "O", "O", "O", "O", "O", "Ti", "Ti", "Ti", "Ti", "Ti", "Ti", "Pt", "Pt", "Ti", "Ti", "Ti", "Pt", "Ti", "Ti", "Ti", "Pt", "Ti", "Ti", "Ti", "Pt", "Ti", "Ti", "Ti", "Pt"], "cartesian_positions_angstrom": [[4.174, 1.629, -15.643], [0.823, 2.97, -15.572], [-2.959, 5.538, -15.508], [1.964, 5.613, -15.031], [-1.566, 3.296, -14.951], [2.441, 1.442, -13.365], [3.857, 3.83, -13.281], [-0.029, 1.154, -13.349], [1.221, 3.94, -13.187], [-1.217, 5.155, -13.246], [5.118, 1.106, -13.164], [3.793, 2.194, -12.005], [1.226, 2.239, -11.99], [6.296, 2.129, -11.96], [0.009, -0.025, -11.925], [2.518, 0.046, -11.942], [-2.481, 4.389, -11.931], [2.549, 4.377, -11.905], [1.238, 6.442, -11.862], [-0.058, 4.383, -11.879], [1.25, 2.194, -10.564], [3.781, 2.185, -10.565], [6.294, 2.154, -10.567], [-3.777, 6.54, -10.56], [2.515, 0.012, -10.546], [-2.508, 4.366, -10.539], [2.527, 4.36, -10.522], [1.257, 6.519, -10.506], [-0.015, 4.362, -10.502], [1.254, 0.736, -10.039], [5.04, 2.902, -10.048], [3.775, 0.73, -10.028], [2.52, 2.903, -10.039], [-0.01, 2.898, -10.031], [6.296, 0.716, -10.013], [3.781, 5.089, -10.02], [-1.263, 5.096, -10.01], [1.259, 5.078, -9.995], [1.255, 0.734, -8.486], [5.038, 2.902, -8.491], [3.769, 0.736, -8.482], [6.292, 0.725, -8.475], [-0.002, 2.901, -8.484], [2.515, 2.902, -8.484], [3.777, 5.086, -8.48], [-1.265, 5.091, -8.474], [1.26, 5.082, -8.467], [5.031, 1.453, -7.965], [3.778, 3.629, -7.974], [2.512, 1.455, -7.96], [-0.004, 1.453, -7.962], [-0.003, 5.818, -7.968], [-1.26, 3.631, -7.965], [-2.522, 5.818, -7.965], [1.256, 3.63, -7.963], [2.519, 5.812, -7.958], [5.035, 1.452, -6.423], [-0.004, 5.818, -6.428], [-0.004, 1.455, -6.422], [2.521, 1.454, -6.419], [3.773, 3.633, -6.429], [-2.52, 5.815, -6.424], [2.518, 5.815, -6.42], [-1.259, 3.632, -6.421], [1.256, 3.625, -6.422], [5.033, 4.359, -5.916], [0.0, 4.364, -5.916], [3.78, 2.182, -5.91], [6.29, 2.179, -5.909], [2.513, 4.359, -5.913], [1.258, 2.174, -5.91], [5.032, -0.002, -5.912], [2.515, -0.0, -5.91], [0.0, 0.002, -5.911], [5.034, 4.359, -4.374], [0.001, 4.363, -4.374], [6.293, 2.18, -4.367], [3.772, 2.179, -4.369], [5.036, -0.0, -4.371], [1.256, 2.18, -4.37], [0.003, -0.0, -4.371], [2.52, 4.36, -4.371], [2.518, -0.002, -4.369], [5.032, 2.906, -3.855], [3.778, 5.088, -3.855], [6.296, 0.724, -3.855], [-0.002, 2.91, -3.855], [-1.261, 5.085, -3.856], [1.26, 0.727, -3.854], [2.514, 2.908, -3.853], [1.261, 5.087, -3.856], [3.777, 0.725, -3.854], [5.036, 2.907, -2.313], [3.777, 5.088, -2.313], [6.294, 0.727, -2.313], [0.0, 2.907, -2.313], [-1.259, 5.088, -2.313], [1.259, 0.727, -2.313], [2.518, 2.907, -2.313], [1.259, 5.088, -2.313], [3.777, 0.727, -2.313], [-1.259, 3.634, -1.799], [-2.518, 5.814, -1.799], [0.0, 1.454, -1.799], [1.259, 3.634, -1.799], [0.0, 5.814, -1.799], [2.518, 1.454, -1.799], [3.777, 3.634, -1.799], [2.518, 5.814, -1.799], [5.036, 1.454, -1.799], [-1.259, 3.634, -0.257], [-2.518, 5.814, -0.257], [0.0, 1.454, -0.257], [1.259, 3.634, -0.257], [0.0, 5.814, -0.257], [2.518, 1.454, -0.257], [3.777, 3.634, -0.257], [2.518, 5.814, -0.257], [5.036, 1.454, -0.257], [0.0, 4.361, 0.257], [-1.259, 6.541, 0.257], [1.259, 2.18, 0.257], [2.518, 4.361, 0.257], [1.259, 6.541, 0.257], [3.777, 2.18, 0.257], [5.036, 4.361, 0.257], [0.0, 0.0, 0.257], [-1.259, 2.18, 0.257], [0.0, 4.361, 1.799], [-1.259, 6.541, 1.799], [1.259, 2.18, 1.799], [2.518, 4.361, 1.799], [1.259, 6.541, 1.799], [3.777, 2.18, 1.799], [5.036, 4.361, 1.799], [0.0, 0.0, 1.799], [-1.259, 2.18, 1.799], [1.259, 5.088, 2.313], [3.777, 0.727, 2.313], [2.518, 2.907, 2.313], [3.777, 5.088, 2.313], [6.294, 0.727, 2.313], [5.036, 2.907, 2.313], [-1.259, 5.088, 2.313], [1.259, 0.727, 2.313], [0.0, 2.907, 2.313], [1.26, 5.09, 3.856], [3.775, 0.728, 3.854], [2.522, 2.904, 3.856], [3.778, 5.087, 3.853], [6.293, 0.726, 3.856], [5.038, 2.912, 3.855], [-1.259, 5.09, 3.853], [1.258, 0.724, 3.852], [-0.001, 2.905, 3.856], [3.778, 3.636, 4.37], [-1.257, 3.638, 4.371], [5.034, 1.457, 4.367], [1.261, 3.634, 4.364], [-0.001, 5.816, 4.368], [2.514, 1.45, 4.37], [0.001, 1.451, 4.369], [2.522, 5.813, 4.371], [-2.518, 5.814, 4.368], [0.002, 5.815, 5.908], [2.522, 1.453, 5.911], [-1.256, 3.633, 5.911], [1.261, 3.633, 5.908], [5.036, 1.453, 5.909], [3.777, 3.631, 5.912], [0.0, 1.453, 5.91], [-2.517, 5.814, 5.907], [2.518, 5.814, 5.913], [0.002, 4.362, 6.422], [1.261, 2.178, 6.423], [-1.258, 6.54, 6.422], [5.035, 0.0, 6.424], [2.519, 4.36, 6.426], [-2.516, 4.361, 6.42], [7.556, -0.0, 6.423], [3.778, 2.179, 6.428], [6.294, 2.18, 6.424], [2.524, 0.002, 7.962], [0.002, 4.362, 7.963], [1.259, 2.176, 7.966], [5.036, 0.005, 7.966], [0.003, -0.001, 7.964], [5.039, 4.361, 7.96], [6.291, 2.178, 7.962], [2.521, 4.361, 7.971], [3.778, 2.179, 7.97], [-1.259, 5.094, 8.476], [-0.0, 2.908, 8.471], [1.268, 0.717, 8.482], [3.786, 5.09, 8.48], [6.295, 0.727, 8.479], [5.034, 2.907, 8.478], [1.259, 5.092, 8.479], [2.514, 2.902, 8.482], [3.778, 0.729, 8.493], [0.003, 2.907, 10.009], [6.297, 0.728, 10.012], [5.034, 2.907, 10.013], [-1.256, 5.088, 10.022], [1.269, 0.719, 10.032], [3.781, 5.087, 10.027], [1.26, 5.093, 10.024], [2.516, 2.901, 10.032], [3.778, 0.726, 10.044], [0.005, 1.449, 10.501], [-1.265, 3.632, 10.507], [3.771, 3.63, 10.522], [2.519, 5.82, 10.522], [1.259, 3.643, 10.542], [-2.507, 5.803, 10.561], [2.523, 1.447, 10.571], [0.001, 5.817, 10.552], [5.044, 1.459, 10.604], [0.039, 1.46, 11.874], [-1.264, 3.65, 11.883], [2.515, 5.81, 11.906], [3.725, 3.637, 11.902], [5.034, 1.478, 11.947], [2.499, 1.447, 11.971], [-0.003, 5.806, 11.945], [1.242, 3.67, 11.981], [-2.49, 5.767, 12.023], [7.473, 0.05, 13.15], [-0.148, 2.871, 13.196], [2.561, 2.886, 13.3], [4.965, 4.026, 13.263], [1.251, 5.29, 13.359], [-1.015, 6.606, 13.396], [5.654, 1.4, 14.481], [0.934, 1.494, 15.034], [3.254, 5.236, 15.53], [-1.023, 4.187, 15.554], [3.664, 2.154, 15.699], [0.614, 6.014, 16.138], [1.558, 3.221, 16.882], [6.484, 1.675, 16.879], [1.513, 0.054, 17.053], [4.461, 3.847, 17.577], [2.518, 5.879, 18.225], [-0.385, 4.453, 18.205], [3.604, 1.056, 18.304], [0.622, 1.658, 18.952], [-2.292, 5.673, 19.816], [2.54, 3.569, 19.755], [5.546, 2.369, 19.562], [0.696, 5.837, 20.147]]}}], "notes_on_the_results": {"notes": ["the search could add or remove atoms at the chemical potentials given, as if from a reservoir, and the interface energy includes what that gained; had the two crystals been their only source, with pure elements left over, the same cells would give −5.89 J/m², or less if those elements reacted in turn"]}, "run_times": ["structure search with the learned potential PET-MAD, 3 runs (173 to 251 atoms): 821 to 1,943 s each on 16 vCPUs (AMD EPYC, Intel Xeon).", "r²SCAN relaxation in our DFT code (251 atoms): 482 s on 16 vCPUs (AMD EPYC).", "r²SCAN single point in our DFT code (251 atoms): 1,923 s on 16 vCPUs (AMD EPYC)."]}